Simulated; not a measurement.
{"formula": "Tl2TeBr6", "space_group": "P4/mnc", "property": "Seebeck coefficient against doping and temperature", "of": {"carriers": "electrons"}, "method": {"name": "Boltzmann equation at a constant relaxation time, on r²SCAN's bands with spin–orbit coupling and without rVV10", "program": "The DFT code and BoltzTraP2 26.3.1", "known_error": "In our only tests with gaps over 1 eV in r²SCAN, on three oxides and TiCoSb, whose gaps reach 2.2 eV, it fell short of all 14 measured coefficients, typically by a third. Our checks add no k-points between the lines that a note describes, so a value can occasionally be off by several times what they show, above all where many bands cross near an edge, as in a supercell."}, "notes": ["Each mass is that of one parabolic band with as many electrons and the same conductivity or Seebeck coefficient.", "The values without an axis are for grains of all orientations side by side.", "While one sign of carrier conducts, the coefficient depends on how the relaxation time changes with energy, and not on its length. The second set of values has scattering in proportion to the density of states, which in doped crystals missed measurements by more, nearly always falling short, and sometimes had the wrong sign.", "Doping only moves the Fermi level in the static crystal's bands, which is crude at 10²¹ per cm³. Phonon drag and polarons are left out, and whether the crystal can be so doped or so heated isn't calculated.", "The remaining notes are on the crystal's structure and ground state.", "Without spin–orbit coupling, the gap in r²SCAN+rVV10 of a halide of Tl or Pb is typically about 10% too narrow.", "With spin–orbit coupling a gap in r²SCAN+rVV10 is usually too narrow, so it needn't be nearer the real one than the gap without."], "structure": {"cell": {"a": 7.28, "c": 10.987}, "sites": [["Tl", "4d", 0, 0.5, 0.25], ["Te", "2a", 0, 0, 0], ["Br", "4e", 0, 0, 0.2476], ["Br", "8h", 0.2052, 0.3097, 0]], "relaxed_in": "r²SCAN+rVV10", "starting_structure": "a measured one from the Crystallography Open Database"}, "values": {"net_doping_per_cm3": [1e+18, 1e+19, 1e+20, 1e+21], "seebeck_coefficient_microvolt_per_K": {"300 K": [-498, -304, -136, -50], "600 K": [-616, -418, -232, -83], "900 K": [-674, -476, -282, -103]}, "seebeck_coefficient_with_scattering_by_density_of_states_microvolt_per_K": {"300 K": [-436, -241, -70, -6], "600 K": [-531, -334, -145, -24], "900 K": [-594, -396, -203, -47]}, "seebeck_coefficient_by_axis_microvolt_per_K": {"a": {"300 K": [-500, -305, -138, -50], "600 K": [-616, -419, -232, -81], "900 K": [-674, -476, -281, -101]}, "c": {"300 K": [-496, -301, -134, -52], "600 K": [-614, -417, -231, -86], "900 K": [-675, -477, -283, -107]}}, "conductivity_over_relaxation_time_1e18_per_ohm_m_s": {"300 K": [0.042, 0.41, 3.7, 21], "600 K": [0.031, 0.3, 2.8, 18], "900 K": [0.023, 0.23, 2.2, 16]}, "conductivity_over_relaxation_time_by_axis_1e18_per_ohm_m_s": {"a": {"300 K": [0.039, 0.39, 3.5, 20], "600 K": [0.029, 0.29, 2.7, 17], "900 K": [0.021, 0.21, 2.0, 15]}, "c": {"300 K": [0.048, 0.47, 4.2, 23], "600 K": [0.034, 0.34, 3.2, 20], "900 K": [0.025, 0.25, 2.4, 18]}}, "fermi_level_above_the_conduction_band_bottom_eV": {"300 K": [-0.08, -0.02, 0.06, 0.2], "600 K": [-0.24, -0.12, 0.01, 0.19], "900 K": [-0.43, -0.25, -0.06, 0.16]}, "conductivity_mass_in_electron_masses": {"300 K": [0.67, 0.68, 0.76, 1.3], "600 K": [0.92, 0.92, 1.0, 1.5], "900 K": [1.2, 1.2, 1.3, 1.8]}, "seebeck_mass_in_electron_masses": {"300 K": [1.0, 1.0, 1.1, 1.7], "600 K": [1.3, 1.3, 1.4, 1.4], "900 K": [1.4, 1.4, 1.4, 1.2]}, "highest_power_factor_over_relaxation_time_1e10_W_per_m_K2_s": {"300 K": 7.7, "600 K": 18, "900 K": 23}, "doping_at_that_power_factor_per_cm3": {"300 K": 4e+20, "600 K": 3e+20, "900 K": 4e+20}, "seebeck_coefficient_at_that_power_factor_microvolt_per_K": {"300 K": -80, "600 K": -153, "900 K": -179}, "with_a_coefficient_of_at_least_100_microvolt_per_K": {"highest_power_factor_over_relaxation_time_1e10_W_per_m_K2_s": {"300 K": 7.3}, "doping_at_that_power_factor_per_cm3": {"300 K": 2e+20}, "seebeck_coefficient_at_that_power_factor_microvolt_per_K": {"300 K": -101}}, "gap_of_these_bands_eV": 2.05}, "ground_state": {"method": "r²SCAN+rVV10", "program": "dft", "energy_above_hull_meV_per_atom": 0, "magnetic_order": "none"}, "notes_on_the_results": {"notes": ["The bands have a gap of 2.05 eV, against a gap of 2.23 eV without spin–orbit coupling.", "Within 0.3 eV of their bottom, the conduction bands have minima at R (2 valleys), at Γ (one valley, 0.13 eV higher) and at R (2 valleys, 0.16 eV higher). Valleys with a barrier of under 15 meV between them count as one. Where two bands cross, the interpolation can make the crossing look like a valley.", "The sums count the calculated bands' states within 1.2 eV of the band edges, with BoltzTraP2's limit on the Fermi function's argument (fd._FD_XMAX) set to 60. For the second set, our script finds the mean squared velocity at each energy in bins of 0.005 meV, on up to eight randomly shifted k-meshes.", "BoltzTraP2 interpolated the bands from 351 k-points that symmetry leaves distinct, and misses further points near the edges by about 1 meV. The crystal's lattice planes lie up to 11.0 Å apart, so each k-point near a band edge was put on a line of 16 across the zone, at right angles to those planes. As a check, the sums were repeated with lines of half as many, and with a Fourier series that is smoother from one line to the next, each time with other random shifts. That changes the given tables of Seebeck coefficients and conductivities by 1% or less, with a coefficient's size taken as at least 86 μV/K and at most 500.", "The highest power factor is sought among the dopings of 10¹⁷ to 10²¹ per cm³ that give the coefficient the carriers' own sign, and leave the Fermi level within 0.5 eV of the gap. At 300 K its coefficient is under 100 μV/K in size, so the carriers' own conduction of heat would leave a poor thermoelectric."]}, "run_times": {"this_property": ["r²SCAN single point, 2 runs (18 atoms): 21 s (64 k-points) and 40 s (36 k-points) on 4 vCPUs (Intel Xeon).", "r²SCAN single point with band energies, 2 runs (18 atoms, 36 k-points): 9 s (bands at 20 k-points) and 16 s (bands at 29 k-points) on 16 vCPUs.", "r²SCAN single point with band energies, 3 runs (18 atoms, 36 k-points, bands at 10 k-points): 17 to 19 s each on 4 vCPUs (Intel Xeon), summing to 54 s.", "r²SCAN+SOC single point with band energies, 3 runs (18 atoms, 36 k-points): from 25 s (bands at 15 k-points) to 1.8 min (bands at 86 k-points) on 16 vCPUs, summing to 2.7 min.", "r²SCAN+SOC single point with band energies, 2 runs (18 atoms, 36 k-points): 74 s (bands at 127 k-points) and 3.2 min (bands at 128 k-points) on 16 vCPUs (Intel Xeon).", "BoltzTraP2, band interpolation and Boltzmann transport, 3 runs (18 atoms, 20 bands): from 10 s (351 irreducible k-points) to 13 s (188 irreducible k-points) on 4 vCPUs (AMD EPYC), summing to 35 s.", "BoltzTraP2, band interpolation and search for valleys (18 atoms, 20 bands, 102 irreducible k-points): 2 s on 4 vCPUs (AMD EPYC).", "Together these used 2.2 vCPU-hours."]}}